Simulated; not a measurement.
{"formula": "Fe3Ni13", "space_group": "Amm2", "property": "plasma frequency and Fermi velocity", "method": {"name": "r²SCAN", "program": "The DFT code and BoltzTraP2 26.3.1", "known_error": "In our tests on 28 metals, its plasma frequencies missed the measured ones by 13% in the median and were mostly too high, most of all in the magnets Fe and FeSn, at 1.7 and 2.6 times the measured."}, "notes": ["BoltzTraP2 interpolated the bands from 10404 irreducible k-points. The sums over the Fermi surface are at 300 K, without spin–orbit coupling. The plasma frequency is Drude's, unscreened. All electrons are taken to have one mean free path λ, which isn't calculated. Correlations that make electrons heavier are left out.", "These are the figures of the magnetic order that is given, and can change much with that order.", "The remaining notes are on the crystal's structure and ground state.", "r²SCAN puts the magnetic metals Cr, Fe and Co too low in energy beside many of their compounds, so one that has been made can seem unstable, most of all where that element is among its competing phases.", "r²SCAN can give a metal moments that are too large, or that the real one lacks, and can choose the wrong order."], "caution": "The crystal's structure or ground state is in some doubt; see the notes after the results.", "structure": {"cell": {"a": 4.953, "b": 8.096, "c": 8.598}, "sites": [["Fe", "2a", 0, 0, 0], ["Fe", "4c", 0.2498, 0, 0.2626], ["Ni", "2a", 0, 0, 0.5106], ["Ni", "2b", 0.5, 0, 0.0099], ["Ni", "2b", 0.5, 0, 0.5107], ["Ni", "4c", 0.2515, 0, 0.7593], ["Ni", "4d", 0, 0.2492, 0.1735], ["Ni", "4e", 0.5, 0.2487, 0.1741], ["Ni", "8f", 0.2512, 0.2492, 0.4254]], "relaxed_in": "r²SCAN", "starting_structure": "a calculated one from the Alexandria database"}, "values": {"plasma_frequency_eV": 5.7, "rms_fermi_velocity_1e5_m_per_s": 3.87, "resistivity_times_mean_free_path_1e-16_ohm_m2": 9.65, "lowest_plasma_frequency_eV": 5.45, "highest_plasma_frequency_eV": 5.99, "resistivity_times_mean_free_path_along_best_axis_1e-16_ohm_m2": 7.98, "resistivity_times_mean_free_path_along_worst_axis_1e-16_ohm_m2": 10.9, "spin_polarisation_of_current_percent": 84}, "ground_state": {"method": "r²SCAN", "program": "dft", "energy_above_hull_meV_per_atom": 75, "magnetic_order": "ferromagnetic"}, "notes_on_the_results": {"notes": ["The plasma frequency is 5.99 eV along a, 5.64 along c and 5.45 along b, with a root mean square of 5.70.", "The resistivity times λ is 7.98 × 10⁻¹⁶ Ω m² along a, 10.7 along b and 10.9 along c, with a harmonic mean of 9.65.", "The mean plasma frequency is 5.46 eV for the majority spin and 1.63 eV for the minority spin, which add in squares. In these sums the two spins have 0.14 and 0.75 states per eV and atom, with root-mean-square velocities of 9.35 and 1.20 × 10⁵ m/s. With one relaxation time, the current's spin polarisation is 84%, in favour of the majority spin.", "The remaining notes are on the crystal's structure and ground state.", "Another structure of this formula, one from Alexandria in space group P-6m2, lies 55 meV per atom below the crystal."]}, "run_times": {"this_property": ["r²SCAN single point with band energies, 80 runs (16 atoms, 490 k-points, spin-polarised): from 1.9 min (bands at 84 k-points) to 3.1 min (bands at 242 k-points) on 16 vCPUs, summing to 3.3 h.", "BoltzTraP2, band interpolation and Boltzmann transport, 4 runs (16 atoms, 25 bands): from 45 s (84 irreducible k-points) to 82 s (1,330 irreducible k-points) on 4 vCPUs (AMD EPYC), summing to 4.0 min.", "BoltzTraP2, band interpolation and Boltzmann transport, 2 runs (16 atoms, 25 bands): 96 s (3,744 irreducible k-points) and 10 min (10,404 irreducible k-points) on 32 vCPUs (AMD EPYC).", "Together these used 59 vCPU-hours."]}}